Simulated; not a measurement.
{"formula": "LiNdTi2O6", "space_group": "Pmc2_1", "property": "surface energy and band edges", "of": {"face": "(1 0 0)", "termination": "half a plane of LiO, with O at 1.63 Å beneath it as cut"}, "method": {"name": "r²SCAN on a slab, with HSE06 for the band edges that are marked so", "program": "our DFT code", "known_error": "In our tests on ten faces, ionisation energies were on average 0.4 eV off in HSE06 and 0.8 in r²SCAN, and up to 1.1 and 1.7 too low (MgO), and seven faces' affinities 0.3 and 0.4 eV off on average, and up to 0.9 and 1.2; the surface energy is untested."}, "notes": ["The band edges are the crystal's own, and leave out the face's states in the gap.", "The cut leaves half of one plane on each side, and a face that ends in a whole plane can have very different values.", "The cut breaks 13.5 Li–O (2.06 to 2.08 Å) and 6.8 Ti–O (1.88 Å) bonds per nm², besides 6.8 Li–O (2.75 Å) contacts, for the two new faces together.", "The band edges leave out the 4f levels of Nd, which may really lie in the gap and set the ionisation energy or the affinity.", "The slab is bare and stoichiometric. A learned potential (PET-OMat) chose its cut and starting positions, from which r²SCAN relaxed it, with its middle held. A reconstruction may have been missed.", "The remaining notes are on the crystal's structure and ground state.", "Nd is calculated as trivalent, with its 4f electrons held in the core, so their moment and levels are left out. Its PAW file is pslibrary's, regenerated with an added f projector that was set by agreement with VASP.", "The gap in r²SCAN is usually too narrow, but the 4f levels that are left out, above all Pr's and Tb's, can really lie inside a wide gap, and make the real one narrower still."], "caution": "Some of these results are doubtful; see the notes after them.", "values": {"surface_energy_J_per_m2": 1.24, "ionisation_energy_eV": 7.55, "electron_affinity_eV": 4.02, "ionisation_energy_hse06_eV": 8.31, "electron_affinity_hse06_eV": 3.59, "gap_at_face_eV": 3.27, "filled_surface_states_above_valence_top_eV": 0.26, "tensile_surface_stress_averaged_over_directions_N_per_m": 1.3, "outer_atoms_move_out_from_slab_middle_A": {"Li": -0.48, "O": 0.03}}, "structure": {"cell": {"a": 7.62, "b": 5.329, "c": 5.54}, "sites": [["Li", "2a", 0, 0.2106, 0], ["Nd", "2b", 0.5, 0.2354, 0.0782], ["Ti", "4c", 0.2332, 0.2619, 0.6006], ["O", "2a", 0, 0.1521, 0.6319], ["O", "2b", 0.5, 0.3257, 0.647], ["O", "4c", 0.2135, 0.4439, 0.9342], ["O", "4c", 0.2976, 0.0398, 0.3548]], "relaxed_in": "r²SCAN", "starting_structure": "a calculated one from the Materials Project", "slab": {"atoms": 60, "thickness_A": 22.9, "surface_cell": {"a": 5.33, "b": 5.54, "gamma": 90.0}}}, "ground_state": {"method": "r²SCAN", "program": "our DFT code", "energy_above_hull_meV_per_atom": 13, "magnetic_order_without_4f_moments": "none"}, "notes_on_the_results": {"notes": ["The surface stress isn't converged with thickness: a thinner slab gives 1.5 N/m."]}, "run_times": {"this_property": ["The learned potential PET-OMat, first guess at the structure, which DFT may not use (20 atoms): 9 s on 4 vCPUs (AMD EPYC).", "The learned potential PET-OMat, screening and relaxations of candidate slabs, 4 runs (at most 128 atoms): from 2.0 min (1 face) to 12 min (12 faces) on 16 vCPUs (AMD EPYC), summing to 20 min.", "Our DFT code, r²SCAN single point, 7 runs: from 17 s (40 atoms, 16 k-points, cell with vacuum) to 2.7 min (60 atoms, 88 k-points, cell with vacuum) on 16 vCPUs (AMD EPYC), summing to 5.5 min.", "Our DFT code, r²SCAN single point, 7 runs: from 15 s (20 atoms, 60 k-points) to 38 s (40 atoms, 9 k-points, cell with vacuum) on 4 vCPUs (AMD EPYC), summing to 3.1 min.", "Our DFT code, r²SCAN relaxation in a fixed cell, 4 runs (cell with vacuum): from 22 s (60 atoms, 9 k-points, 7 steps) to 44 s (60 atoms, 12 k-points, 9 steps) on 16 vCPUs (AMD EPYC), summing to 2.0 min.", "Our DFT code, r²SCAN single point with band energies, 2 runs (60 atoms, cell with vacuum): 46 s (12 k-points, bands at 22 k-points) and 56 s (16 k-points, bands at 28 k-points) on 16 vCPUs (AMD EPYC).", "Our DFT code, r²SCAN single point with band energies, 2 runs (20 atoms, bands at 1 k-point): 12 s (24 k-points) and 13 s (32 k-points) on 4 vCPUs (AMD EPYC).", "Our DFT code, HSE06 single point with band energies (20 atoms, 24 k-points, bands at 5 k-points): 89 s on 16 vCPUs (AMD EPYC).", "Our DFT code, HSE06 single point, 2 runs (40 atoms, cell with vacuum): 5.5 min (6 k-points) and 6.7 min (9 k-points) on 16 vCPUs (AMD EPYC).", "Together these used 12 vCPU-hours.", "These runs were for 4 cuts of its faces together."]}}